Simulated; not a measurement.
{"material": "Pmmn Ag₃Sn(001) on Pm-3m HfRu(100)", "family": "joints between two conductors", "design": {"substrate": "HfRu", "film": "Ag3Sn", "fit": 1}, "method": "One abrupt interface between two stoichiometric slabs in vacuum, at 0 K, with the film strained to the substrate. Indices are on the axes of each space group's standard setting. Each crystal was relaxed beforehand in r²SCAN+rVV10 in VASP. The learned potential PET-MAD ranked its faces and endings, and with D3 chose the arrangement, and but for magnetic metals and some other magnets set the film's thinning and inner displacements and each slab's far face, which DFT holds as they are. r²SCAN+rVV10 in our DFT code (PAW, 480 eV, dipole correction) relaxed up to 6 Å on each side of the interface, and the same atoms of each slab alone, for up to three pairs of endings. The values are those of the pair with the highest work of separation less the cost of its two cuts, which is the potential's less what the bare slabs gain in DFT.", "check_against_measurements": {"summary": "The works were compared with published values for 30 pairs. The 6 pairs of solid elements, whose values rest on estimated surface energies, were 0.27 J/m² off (root mean square), but the 24 of a metal on a carbide, nitride or boride, mostly measured as liquid drops and then raised by 28% (the median by which the solid metals' calculated surface energies exceed their liquids' measured surface tensions), were 1.3 J/m² too high on average, and their differences hardly beat predicting none (1.15 against 1.26 J/m²). The work functions of 41 faces, nearly all of elements, were 0.31 eV off, and 0.11 eV too low on average. Works between other compounds, and the distance, are unchecked. About a fifth of the library was added after this comparison: most of its magnets, ordered alloys and semimetals, every crystal of over 24 atoms, and those with Pr, Nd or a noble gas.", "properties": {"work of separation": {"bar": "missed, with an error in a change of 1.18 J/m², against a bar of 0.45 and 1.44 for predicting no change", "least_change_taken_as_resolved": "1.45 J/m²"}, "contact potential": {"bar": "missed, with an error in a change of 0.41 eV, against a bar of 0.30 and 0.82 for predicting no change", "least_change_taken_as_resolved": "0.45 eV"}}}, "warnings": ["Nothing tests how far the two crystals would react in time, or whether this interface could be grown. Other faces, endings or oxygen contents can give very different values."], "substrate": {"formula": "HfRu", "space_group": "Pm-3m", "lattice_lengths_A": [3.219, 3.219, 3.219], "face": "(100)", "cells_in_the_ending": 1, "outer_planes_before_relaxing": "Ru, Hf at 1.6 Å", "on_the_relaxed_bare_face": "each element's outermost atom lies at a depth of 0.0 Å for Ru and 1.3 Å for Hf", "bare_work_function_eV": 4.0}, "film": {"formula": "Ag3Sn", "space_group": "Pmmn", "lattice_lengths_A": [4.764, 6.022, 5.165], "face": "(001)", "cells_in_the_ending": 1, "outer_planes_before_relaxing": "AgSn, Ag₂ at 0.9 Å, Ag₂ at 2.6 Å", "on_the_relaxed_bare_face": "each element's outermost atom lies at a depth of 0.0 Å for Sn and 0.4 Å for Ag", "note": "The lattice lengths are the unstrained crystal's, and the bare levels the strained film's.", "bare_work_function_eV": 4.43}, "fit": "3 cells of Ag₃Sn(001) on 8 of HfRu(100), with [100] along [011], in 82.9 Å² and 136 atoms; the film is strained by +0.8% and −4.4% in the plane and +2.5% along its normal", "values": {"work_of_separation_J_per_m2": 2.94, "shortest_distance_across_A": 2.57, "contact_potential_eV": 0.43}, "standard_errors": {}, "definitions": {"work_of_separation_J_per_m2": "The energy to part the interface into two relaxed slabs, with the film still strained.", "shortest_distance_across_A": "The shortest distance between an atom of the substrate and one of the film.", "contact_potential_eV": "The film's work function less the substrate's, on the bare faces that join."}, "search": ["the learned potential PET-MAD, with D3's dispersion, relaxed 32 placings of 2 pairs of endings, and has a work of separation of 3.14 J/m² for this one", "HfRu ends, before relaxing and in one cell of its face, in Ru, Hf at 1.6 Å", "Ag₃Sn ends, before relaxing and in one cell of its face, in AgSn, Ag₂ at 0.9 Å, Ag₂ at 2.6 Å"], "other_endings": ["in the same DFT with HfRu ending in Hf, Ru at 1.6 Å, which ranks 0.15 J/m² behind: contact potential +0.04 eV and work of separation 2.81 J/m², with a bare work function of 4.39 eV for HfRu and Ag–Hf nearest across (its joined cell's furthest atom, of Ag, moved 0.90 Å)"], "bonding": "shortest distance across 2.57 Å (Sn–Ru, the film's atom first); contacts within 1.17 times their covalent radii and 0.7 Å of both atoms' shortest: Sn–Ru 10.9 per nm² at 2.57–2.90 Å, Ag–Ru 25.3 per nm² at 2.66–3.21 Å, Sn–Hf 2.4 per nm² at 3.05 Å, Ag–Hf 4.8 per nm² at 3.17–3.33 Å", "structure": {"cell_A": [[3.219, 3.219, 0.0], [-12.878, 12.878, 0.0], [0.0, 0.0, 40.32]], "symbols": "Hf Ru Hf Ru Hf Ru Hf Ru Hf Ru Hf Ru Hf Ru Hf Ru Hf Ru Hf Ru Hf Ru Hf Ru Hf Ru Hf Ru Hf Ru Hf Ru Hf Ru Hf Ru Hf Ru Hf Ru Hf Ru Hf Ru Hf Ru Hf Ru Hf Ru Hf Ru Hf Ru Hf Ru Hf Ru Hf Ru Hf Ru Hf Ru Sn Ag Ag Ag Ag Ag Ag Sn Sn Ag Ag Ag Ag Ag Ag Sn Sn Ag Ag Ag Ag Ag Ag Sn Sn Ag Ag Ag Ag Ag Ag Sn Sn Ag Ag Ag Ag Ag Ag Sn Sn Ag Ag Ag Ag Ag Ag Sn Sn Ag Ag Ag Ag Ag Ag Sn Sn Ag Ag Ag Ag Ag Ag Sn Sn Ag Ag Ag Ag Ag Ag Sn", "substrate_atoms": 64, "positions_from_the_learned_potential_A": [[-9.66, 9.66, 6.53], [-8.05, 11.27, 8.07], [-9.66, 9.66, 9.76], [-8.05, 11.27, 11.36], [-9.65, 9.66, 13.03], [-8.05, 11.27, 14.56], [-9.65, 9.66, 16.31], [-8.08, 11.31, 17.65], [-9.66, 12.88, 6.53], [-8.05, 14.49, 8.07], [-9.66, 12.88, 9.76], [-8.05, 14.49, 11.36], [-9.66, 12.88, 12.99], [-11.27, 11.27, 14.55], [-9.68, 12.9, 16.21], [-11.27, 11.27, 17.73], [-6.44, 6.44, 6.53], [-4.83, 8.05, 8.07], [-6.44, 6.44, 9.76], [-4.83, 8.05, 11.36], [-6.44, 6.44, 13.03], [-4.83, 8.05, 14.56], [-6.44, 6.44, 16.33], [-4.83, 8.05, 17.68], [-6.44, 9.66, 6.53], [-4.83, 11.27, 8.07], [-6.44, 9.66, 9.76], [-4.83, 11.27, 11.36], [-6.44, 9.66, 13.02], [-8.05, 8.05, 14.56], [-6.43, 9.65, 16.3], [-8.06, 8.06, 17.7], [-3.22, 3.22, 6.53], [-1.61, 4.83, 8.07], [-3.22, 3.22, 9.76], [-1.61, 4.83, 11.36], [-3.22, 3.23, 13.02], [-1.61, 4.83, 14.56], [-3.23, 3.23, 16.31], [-1.58, 4.8, 17.65], [-3.22, 6.44, 6.53], [-1.61, 8.05, 8.07], [-3.22, 6.44, 9.76], [-1.61, 8.05, 11.36], [-3.22, 6.44, 13.02], [-4.83, 4.84, 14.56], [-3.23, 6.46, 16.3], [-4.82, 4.83, 17.7], [0.0, 0.0, 6.53], [-11.27, 14.49, 8.07], [-12.88, 12.88, 9.76], [1.61, 1.61, 11.36], [0.0, 0.0, 13.02], [1.61, 1.61, 14.55], [-0.0, 0.01, 16.34], [1.61, 1.62, 17.7], [0.0, 3.22, 6.53], [1.61, 4.83, 8.07], [0.0, 3.22, 9.76], [1.61, 4.83, 11.36], [-0.0, 3.22, 12.99], [-1.61, 1.61, 14.55], [0.01, 3.21, 16.21], [-1.62, 1.62, 17.73], [-8.58, 8.6, 33.79], [-6.43, 6.44, 33.55], [-5.92, 9.15, 32.87], [-3.72, 6.96, 32.86], [-7.52, 7.54, 31.11], [-5.35, 5.36, 31.11], [-6.97, 10.2, 30.28], [-4.83, 8.06, 30.2], [-8.58, 8.59, 28.48], [-6.44, 6.45, 28.42], [-5.9, 9.13, 27.56], [-3.75, 6.98, 27.56], [-7.51, 7.52, 25.85], [-5.36, 5.38, 25.85], [-6.97, 10.2, 24.98], [-4.83, 8.06, 24.93], [-8.7, 8.71, 23.15], [-6.43, 6.44, 23.04], [-6.05, 9.27, 22.44], [-3.6, 6.83, 22.44], [-7.68, 7.68, 20.64], [-5.22, 5.22, 20.63], [-6.67, 9.89, 19.39], [-4.82, 8.06, 20.26], [-4.29, 4.3, 33.79], [-2.14, 2.15, 33.55], [-1.63, 4.86, 32.87], [0.57, 2.66, 32.86], [-3.23, 3.24, 31.11], [-1.05, 1.06, 31.11], [-2.68, 5.91, 30.28], [-0.53, 3.76, 30.2], [-4.29, 4.3, 28.48], [-2.14, 2.15, 28.42], [-1.61, 4.84, 27.56], [0.54, 2.69, 27.56], [-3.21, 3.22, 25.85], [-1.07, 1.09, 25.85], [-2.68, 5.91, 24.98], [-0.53, 3.76, 24.93], [-4.16, 4.18, 23.14], [-2.25, 2.26, 23.09], [-1.56, 4.79, 21.51], [0.4, 2.83, 22.49], [-3.25, 3.26, 19.58], [-1.21, 1.21, 20.66], [-2.98, 6.21, 19.41], [-0.12, 3.35, 19.24], [0.0, 0.01, 33.79], [-10.73, 10.74, 33.55], [-10.22, 13.45, 32.87], [-8.02, 11.25, 32.86], [-11.82, 11.83, 31.11], [-9.64, 9.65, 31.11], [1.61, 1.62, 30.28], [-9.12, 12.35, 30.2], [0.0, 0.01, 28.48], [-10.73, 10.74, 28.42], [-10.19, 13.43, 27.56], [-8.04, 11.27, 27.56], [-11.8, 11.81, 25.85], [-9.66, 9.67, 25.85], [1.61, 1.62, 24.98], [-9.12, 12.35, 24.93], [-12.87, 12.88, 23.1], [-10.62, 10.62, 23.09], [-10.04, 13.26, 22.47], [-8.08, 11.3, 21.5], [-11.67, 11.68, 20.66], [-9.63, 9.63, 19.57], [1.61, 1.61, 20.41], [-9.54, 12.76, 19.24]], "relaxed_positions_A": [[-9.66, 9.66, 6.53], [-8.05, 11.27, 8.07], [-9.66, 9.66, 9.76], [-8.05, 11.27, 11.36], [-9.65, 9.65, 13.01], [-8.05, 11.27, 14.54], [-9.65, 9.65, 16.28], [-8.09, 11.31, 17.62], [-9.66, 12.88, 6.53], [-8.05, 14.49, 8.07], [-9.66, 12.88, 9.76], [-8.05, 14.49, 11.36], [-9.65, 12.87, 12.98], [-11.27, 11.27, 14.54], [-9.67, 12.89, 16.18], [-11.27, 11.27, 17.69], [-6.44, 6.44, 6.53], [-4.83, 8.05, 8.07], [-6.44, 6.44, 9.76], [-4.83, 8.05, 11.36], [-6.44, 6.44, 13.01], [-4.83, 8.05, 14.54], [-6.44, 6.44, 16.29], [-4.83, 8.05, 17.6], [-6.44, 9.66, 6.53], [-4.83, 11.27, 8.07], [-6.44, 9.66, 9.76], [-4.83, 11.27, 11.36], [-6.44, 9.66, 13.01], [-8.05, 8.05, 14.55], [-6.43, 9.65, 16.27], [-8.06, 8.06, 17.66], [-3.22, 3.22, 6.53], [-1.61, 4.83, 8.07], [-3.22, 3.22, 9.76], [-1.61, 4.83, 11.36], [-3.23, 3.23, 13.01], [-1.61, 4.83, 14.54], [-3.23, 3.23, 16.28], [-1.57, 4.79, 17.62], [-3.22, 6.44, 6.53], [-1.61, 8.05, 8.07], [-3.22, 6.44, 9.76], [-1.61, 8.05, 11.36], [-3.22, 6.44, 13.01], [-4.83, 4.83, 14.55], [-3.23, 6.45, 16.27], [-4.82, 4.82, 17.66], [0.0, 0.0, 6.53], [-11.27, 14.49, 8.07], [-12.88, 12.88, 9.76], [1.61, 1.61, 11.36], [-0.0, 0.0, 13.01], [1.61, 1.61, 14.53], [-0.0, 0.0, 16.3], [1.61, 1.61, 17.65], [0.0, 3.22, 6.53], [1.61, 4.83, 8.07], [0.0, 3.22, 9.76], [1.61, 4.83, 11.36], [-0.0, 3.22, 12.98], [-1.61, 1.61, 14.54], [0.01, 3.21, 16.18], [-1.61, 1.61, 17.69], [-8.58, 8.59, 33.78], [-6.43, 6.44, 33.54], [-5.92, 9.15, 32.86], [-3.73, 6.95, 32.86], [-7.52, 7.53, 31.1], [-5.35, 5.35, 31.1], [-6.97, 10.2, 30.27], [-4.83, 8.05, 30.2], [-8.58, 8.59, 28.47], [-6.44, 6.44, 28.42], [-5.9, 9.13, 27.55], [-3.75, 6.97, 27.55], [-7.51, 7.51, 25.84], [-5.37, 5.37, 25.84], [-6.97, 10.2, 24.97], [-4.83, 8.05, 24.92], [-8.67, 8.68, 23.14], [-6.44, 6.44, 23.05], [-6.01, 9.23, 22.41], [-3.64, 6.87, 22.41], [-7.67, 7.67, 20.62], [-5.21, 5.21, 20.62], [-6.7, 9.92, 19.41], [-4.83, 8.05, 20.17], [-4.29, 4.3, 33.78], [-2.14, 2.15, 33.54], [-1.63, 4.86, 32.86], [0.57, 2.66, 32.86], [-3.23, 3.24, 31.1], [-1.06, 1.06, 31.1], [-2.68, 5.9, 30.27], [-0.54, 3.76, 30.2], [-4.29, 4.3, 28.47], [-2.14, 2.15, 28.42], [-1.61, 4.84, 27.55], [0.54, 2.68, 27.55], [-3.22, 3.22, 25.84], [-1.07, 1.08, 25.84], [-2.68, 5.91, 24.97], [-0.53, 3.76, 24.92], [-4.2, 4.21, 23.14], [-2.27, 2.28, 23.07], [-1.58, 4.8, 21.51], [0.39, 2.83, 22.47], [-3.25, 3.26, 19.6], [-1.22, 1.23, 20.64], [-2.96, 6.18, 19.42], [-0.11, 3.33, 19.22], [0.0, 0.01, 33.78], [-10.73, 10.73, 33.54], [-10.22, 13.44, 32.86], [-8.02, 11.24, 32.86], [-11.82, 11.82, 31.1], [-9.64, 9.65, 31.1], [1.61, 1.61, 30.27], [-9.12, 12.34, 30.2], [0.0, 0.0, 28.47], [-10.73, 10.73, 28.42], [-10.19, 13.42, 27.55], [-8.04, 11.27, 27.55], [-11.8, 11.8, 25.84], [-9.66, 9.67, 25.84], [1.61, 1.61, 24.97], [-9.12, 12.34, 24.92], [-12.87, 12.88, 23.05], [-10.6, 10.61, 23.07], [-10.04, 13.27, 22.47], [-8.08, 11.3, 21.5], [-11.65, 11.66, 20.64], [-9.62, 9.63, 19.6], [1.61, 1.61, 20.4], [-9.55, 12.77, 19.22]], "largest_force_eV_per_A": 0.014}, "run_times": ["structure search with the learned potential PET-MAD and D3 (136 atoms): 200 s on 16 vCPUs (AMD EPYC).", "r²SCAN+rVV10 relaxation of a slab in our DFT code, 5 runs (64 to 136 atoms): 205 to 903 s each on 16 vCPUs (AMD EPYC, Intel Xeon).", "r²SCAN+rVV10 single point of a slab in our DFT code, 2 runs (136 atoms): 249 to 378 s each on 60 vCPUs (AMD EPYC, Intel Xeon).", "r²SCAN+rVV10 single point of a slab in our DFT code, 3 runs (64 to 72 atoms): 131 to 137 s each on 16 vCPUs (AMD EPYC)."]}